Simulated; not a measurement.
{"formula": "Ta3Rh7", "space_group": "C2/m", "property": "optical response and colour of a metal", "method": {"name": "r²SCAN", "program": "dft", "known_error": "In our tests on 21 metals, its reflectance near 633 nm missed the measured one by 4 percentage points in the median, but by 19 to 28 in copper, TiN and AuAl₂, and in an earlier test by 38 in VN."}, "notes": ["The spectrum is that of independent particles, without local fields or spin–orbit coupling. The free electrons' damping isn't calculated, but taken as 0.1 eV. The transitions between bands are smeared by 0.1 eV, and their lifetimes, which would smooth peaks and dips, are left out.", "A reflectance is a flat surface's at normal incidence, and the colour is that of its mirror reflection in daylight. They and ε are means over polarisations. The film is free-standing and has that mean ε, and the sunlight is AM1.5G. The sphere is far smaller than the wavelength, and a value for a range is a mean over photon energy.", "The lowest plasmon is taken as the first energy at which ε₁ rises through zero with an ε₂ under 2, or under 5 if that zero is sharp. The strongest peak of energy loss can lie far higher. Over 8 eV ε₁ often grazes zero, so the plasmon can be many eV wide, and another zero could have counted. Its energy hasn't been tested against measurement."], "structure": {"cell": {"a": 14.17, "b": 3.897, "c": 5.483, "beta": 103.08}, "sites": [["Ta", "2a", 0, 0, 0], ["Ta", "4i", 0.1914, 0, 0.6236], ["Rh", "2c", 0, 0, 0.5], ["Rh", "4i", 0.203, 0, 0.1201], ["Rh", "4i", 0.3976, 0, 0.6856], ["Rh", "4i", 0.4023, 0, 0.1919]], "relaxed_in": "r²SCAN", "starting_structure": "a calculated one from the Alexandria database"}, "values": {"unscreened_plasma_energy_of_free_electrons_eV": 3.8, "least_unscreened_plasma_energy_over_polarisations_eV": 2.96, "polarisation_of_plasmon_and_onset": "in the direction in which the crystal conducts best", "lowest_plasmon_eV": 10.2, "interband_onset_eV": null, "reflectance_percent": {"450 nm": 60, "550 nm": 58, "633 nm": 57, "650 nm": 57}, "permittivity_at_633_nm": {"ε1": 11, "ε2": 32}, "interband_ε2": {"0.5 eV": 76, "0.75 eV": 46, "1 eV": 38, "1.25 eV": 33, "1.5 eV": 31, "2 eV": 32, "3 eV": 30, "5 eV": 12}, "colour_CIELAB": {"L*": 81, "a*": 0, "b*": -2, "C*": 2}, "sunlight_absorbed_by_an_opaque_piece_percent": 40, "daylight_through_a_10_nm_film_percent": 12, "width_of_hyperbolic_range_eV": 0.0, "absorption_of_a_small_sphere_in_water_um2_per_um3": {"400 to 700 nm": 7.5, "700 to 1350 nm": 3.7}, "mean_interband_ε2_from_800_to_2500_nm": 41}, "ground_state": {"method": "r²SCAN", "program": "dft", "energy_above_hull_meV_per_atom": 19, "magnetic_order": "none"}, "notes_on_the_results": {"notes": ["The free electrons' plasma energy is 3.80 eV (4.2 along b, 4.1 along c and 3.0 perpendicular to the bc plane). The plasmon is given for light polarised in the direction in which the crystal conducts best. That polarisation's ε₁ first rises through zero at 1.10 eV, but with an ε₂ of 34 that is too damped to count as a plasmon. The lowest zero that is sharp, or has little loss, is the plasmon at 10.20 eV.", "For light polarised in the direction in which the crystal conducts best, the ε₂ of the transitions between bands is already over 1 at 0.3 eV, the lowest energy that is looked at, so no onset is given. A clear window, in which it stays under 1 just above the plasmon, is looked for only where the plasmon lies under 5 eV.", "The absorption of a small sphere of it in water has no strong, clear peak between 0.5 and 5 eV, but rises to 36 μm² per μm³ by 5 eV. The sphere's plasmon needs ε₁ near −3.5 and a small ε₂.", "From 2.79 eV to 3.48 eV, ε₁ is negative for one polarisation and positive for another, and that is the widest of several such stretches. But to count as hyperbolic it has to be larger in size than ε₂ in both, and no such range is 0.05 eV wide. Within that stretch it comes nearest at 3.01 eV, where ε is −2.4 + 31i at 11° from a and 2.2 + 28i at 24° from c."]}, "run_times": {"this_property": ["r²SCAN single point with independent-particle optics (10 atoms, 450 k-points, 177 bands, k·p interpolation between the k-points): 73 s on 16 vCPUs (AMD EPYC)."]}}